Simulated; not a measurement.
{"series": "Ir(cyclo[CH2CHCHCHCHCH])(EtCp)* (EtCp is ethylcyclopentadienyl, C7H9), on the clean faces of conductors", "what_changes": "the face", "about": "These values are gathered from the members' own records, and the series may have further members that aren't given here. A pair of members is compared in the methods that have both. The methods disagree on it if two put it in opposite orders, each by more than any stated margin, and it's otherwise too close to tell if one is within that margin. Signs are counted likewise. A percentage is null where the mean size is within the margin. Agreement between methods doesn't show that they're right.", "quantities": [{"quantity": "the energy of Ir(solid) + 13 CH4(g) → Ir(cyclo[CH2CHCHCHCHCH])(EtCp)* + 18 H2(g), in eV", "methods_and_checks": ["Plane-wave PAW DFT. rev-vdW-DF2 made the structures and vibrations, from starts that learned potentials proposed, and r²SCAN+rVV10, optB88-vdW and RPBE are single points on those structures. optB88-vdW is close kin to rev-vdW-DF2, so their agreement shows little, and RPBE has no dispersion, so it binds large fragments too weakly. A star marks what is adsorbed. Each fragment is alone in its cell on a clean face, where a film that grows is crowded and rough. Energies are electronic, with no zero-point energy unless they say so. Against 9 binding energies of H, O and small molecules on Ru, Rh and Ir, derived from measurements, the mean absolute error was 0.33 eV (29% of the mean size) in rev-vdW-DF2, 0.49 (43%) in r²SCAN+rVV10, 0.33 (29%) in optB88-vdW and 0.29 (25%) in RPBE. In rev-vdW-DF2, all of them were too strong. RPBE's error is mostly that of NH₃ and two alkanes, which it binds too weakly or not at all. In rev-vdW-DF2, 7 differences between them of over 0.2 eV (0.61 on average) were 25% off, and 100% had the right sign. So rev-vdW-DF2 missed our pass mark (0.2 eV and 25%, with differences under 50% off and 85% right in sign). Trends between faces are barely tested. No measured case had a halogen, a precursor or a large ligand, or was on Mo or a compound. In all 26 whole reactions that were checked against tabulated enthalpies (of metal halides, carbonyls and RuO₄), all four methods put the way from the gaseous precursor to the film too far uphill, by a mean 1.6 to 1.9 eV a molecule (47% to 57% of the mean size). Their spread doesn't show this error, and how it's shared among the steps is unknown."], "members": [{"member": "Ir(100)", "note": "It has a ring that lies on the slab, and holds its Ir by only one carbon, so it's well on the way to splitting.", "rev-vdW-DF2": 9.25, "r²SCAN+rVV10": 10.26, "optB88-vdW": 9.38, "RPBE": 14.03}, {"member": "Ir(111)", "note": "It has a ring that lies on the slab, and holds its Ir by only one carbon, so it's well on the way to splitting.", "rev-vdW-DF2": 10.73, "r²SCAN+rVV10": 11.86, "optB88-vdW": 10.76, "RPBE": 15.27}, {"member": "Ir(211)", "note": "It has a ring that lies on the slab, and holds its Ir by only one carbon, so it's well on the way to splitting.", "rev-vdW-DF2": 8.69, "r²SCAN+rVV10": 9.63, "optB88-vdW": 8.85, "RPBE": 13.37}], "agreement": {"margin": 0.05, "all methods but RPBE": {"on_each_member's_sign": {"agree": 3, "disagree": 0}, "on_each_pair's_order": {"agree": 3, "disagree": 0}}, "all methods": {"on_each_member's_sign": {"agree": 3, "disagree": 0}, "on_each_pair's_order": {"agree": 3, "disagree": 0}}, "r²SCAN+rVV10 against rev-vdW-DF2": {"on_each_member's_sign": {"agree": 3, "disagree": 0}, "on_each_pair's_order": {"agree": 3, "disagree": 0}, "mean_difference": 1.03, "mean_absolute_difference_as_percent_of_the_mean_size": 10.7, "mean_absolute_difference_in_changes_between_members_as_percent_of_their_mean_size": 9.3}, "optB88-vdW against rev-vdW-DF2": {"on_each_member's_sign": {"agree": 3, "disagree": 0}, "on_each_pair's_order": {"agree": 3, "disagree": 0}, "mean_difference": 0.107, "mean_absolute_difference_as_percent_of_the_mean_size": 1.1, "mean_absolute_difference_in_changes_between_members_as_percent_of_their_mean_size": 6.4}, "RPBE against rev-vdW-DF2": {"on_each_member's_sign": {"agree": 3, "disagree": 0}, "on_each_pair's_order": {"agree": 3, "disagree": 0}, "mean_difference": 4.67, "mean_absolute_difference_as_percent_of_the_mean_size": 48.8, "mean_absolute_difference_in_changes_between_members_as_percent_of_their_mean_size": 11.8}}}]}